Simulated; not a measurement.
{"formula": "Y4MgAgZn2", "space_group": "R-3m", "property": "plasma frequency and Fermi velocity", "method": {"name": "r²SCAN", "program": "The DFT code and BoltzTraP2 26.3.1", "known_error": "In our tests on 28 metals, its plasma frequencies missed the measured ones by 13% in the median and were mostly too high, most of all in the magnets Fe and FeSn, at 1.7 and 2.6 times the measured."}, "notes": ["BoltzTraP2 interpolated the bands from 826 irreducible k-points. The sums over the Fermi surface are at 300 K, without spin–orbit coupling. The plasma frequency is Drude's, unscreened. All electrons are taken to have one mean free path λ, which isn't calculated. Correlations that make electrons heavier are left out."], "structure": {"cell": {"a": 5.142, "c": 25.185}, "sites": [["Y", "6c", 0, 0, 0.1283], ["Y", "6c", 0, 0, 0.3795], ["Mg", "3a", 0, 0, 0], ["Ag", "3b", 0, 0, 0.5], ["Zn", "6c", 0, 0, 0.2574]], "relaxed_in": "r²SCAN", "starting_structure": "a calculated one from the Alexandria database"}, "values": {"plasma_frequency_eV": 2.93, "rms_fermi_velocity_1e5_m_per_s": 3.42, "resistivity_times_mean_free_path_1e-16_ohm_m2": 21.0, "lowest_plasma_frequency_eV": 2.84, "highest_plasma_frequency_eV": 3.11, "resistivity_times_mean_free_path_along_best_axis_1e-16_ohm_m2": 18.4, "resistivity_times_mean_free_path_along_worst_axis_1e-16_ohm_m2": 22.5}, "ground_state": {"method": "r²SCAN", "program": "dft", "energy_above_hull_meV_per_atom": 16, "magnetic_order": "none"}, "notes_on_the_results": {"notes": ["The plasma frequency is 2.84 eV in the ab plane and 3.11 along c, with a root mean square of 2.93. On their own k-mesh, these sums have 0.68 states per eV and atom at the Fermi level.", "The resistivity times λ is 22.5 × 10⁻¹⁶ Ω m² in the ab plane and 18.4 along c, with a harmonic mean of 21.0."]}, "run_times": {"this_property": ["r²SCAN single point with band energies (8 atoms, 256 k-points, bands at 58 k-points): 23 s on 4 vCPUs (Intel Xeon).", "r²SCAN single point with band energies, 6 runs (8 atoms, 256 k-points): from 17 s (bands at 132 k-points) to 24 s (bands at 320 k-points) on 16 vCPUs (Intel Xeon), summing to 1.9 min.", "BoltzTraP2, band interpolation and Boltzmann transport, 4 runs (8 atoms, 7 bands): from 3 s (58 irreducible k-points) to 8 s (826 irreducible k-points) on 4 vCPUs (AMD EPYC), summing to 18 s.", "Together these used 33 vCPU-minutes."]}}